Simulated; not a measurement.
{"formula": "LaGdO2Te", "space_group": "I4mm", "property": "Mössbauer parameters", "of": {"nucleus": "155Gd"}, "method": {"name": "r²SCAN", "program": "dft", "known_error": "In our tests its isomer shifts missed 17 measured ones by 0.02 mm/s on average, of a range of 0.7."}, "notes": ["The parameters are for atoms at rest. Velocities are for the γ ray of 86.5 keV. The coupling is eQVzz, for the ground level's tabulated quadrupole moment Q of +1270 mb (Stone, IAEA, INDC(NDS)-0833, 2021).", "The isomer shift is against a source in SmPd₃, from the density at the nucleus by a straight line that is fitted to the measured shifts of 17 sites. Thirteen of those sites are in closely related silicides, and none is in an oxide. In our tests on three metals, Vzz was 0.4 to 1.6 times the measured one.", "Spin–orbit coupling is left out, which can move the gradients at and beside Gd and Te. In our tests it moved some heavy elements' by next to nothing, and Bi's in Bi₂Se₃ by over half.", "The gradients are those of the magnetic state, whose order, uneven filling of the orbitals or slight distortion can give a site a gradient or an asymmetry that the structure's symmetry forbids.", "The remaining notes are on the crystal's structure and ground state.", "The gap in r²SCAN is typically 20 to 30% too narrow, by our tests.", "With spin–orbit coupling a gap in r²SCAN is usually too narrow, so it needn't be nearer the real one than the gap without.", "r²SCAN can choose the wrong magnetic order, or give one to a crystal that really has none."], "structure": {"cell": {"a": 4.045, "c": 12.91}, "sites": [["La", "2a", 0, 0, 0], ["Gd", "2a", 0, 0, 0.3204], ["O", "4b", 0, 0.5, 0.4039], ["Te", "2a", 0, 0, 0.6625]], "relaxed_in": "r²SCAN", "starting_structure": "a calculated one from the Open Quantum Materials Database"}, "values": {"sites": {"Gd": {"isomer_shift_mm_per_s": 0.54, "quadrupole_coupling_mm_per_s": 7.89, "Vzz_1e21_V_per_m2": 17.9, "asymmetry": 0, "Vzz_axis": "along c"}}}, "ground_state": {"method": "r²SCAN", "program": "dft", "energy_above_hull_meV_per_atom": 13, "magnetic_order": "antiferromagnetic"}, "notes_on_the_results": {"notes": ["No hyperfine field is given, since in our tests at Eu and Gd its contact part was 3 to 8 times the whole measured field."]}, "run_times": {"this_property": ["r²SCAN single point with electric field gradients (10 atoms, 200 k-points, spin-polarised): 1.9 min on 4 vCPUs (Intel Xeon)."]}}